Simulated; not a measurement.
{"formula": "Ba3PbO", "space_group": "Pm-3m", "property": "surface energy and work function", "of": {"face": "(1 1 0)", "termination": "half a plane of Ba, with BaPbO at 1.93 Å beneath it as cut"}, "method": {"name": "r²SCAN+rVV10 on a slab", "program": "dft", "known_error": "In our r²SCAN tests, work functions were 0.2 eV too low on average and up to 0.7 (37 faces of 16 crystals), and five elements' mean surface energies within 21% of measurement; compounds' are untested."}, "notes": ["The surface stress is rough: in our test on one face of a metal, it went from 0.8 to 1.9 N/m with the mesh and the thickness.", "The cut leaves half of one plane on each side, and a face that ends in a whole plane can have very different values.", "The cut breaks 14.3 Ba–Pb (3.86 Å) and 4.8 Ba–O (2.73 Å) bonds per nm², for the two new faces together.", "The slab is bare and stoichiometric. A learned potential (PET-OMat) chose its cut and starting positions, from which r²SCAN+rVV10 relaxed it, with its middle held. A reconstruction may have been missed, and no other thickness was tried.", "The values leave out spin–orbit coupling."], "caution": "Some of these results are doubtful; see the notes after them.", "structure": {"cell": {"a": 5.453}, "sites": [["Ba", "3c", 0, 0.5, 0.5], ["Pb", "1a", 0, 0, 0], ["O", "1b", 0.5, 0.5, 0.5]], "relaxed_in": "r²SCAN+rVV10", "starting_structure": "a measured one from the Crystallography Open Database", "slab": {"atoms": 20, "thickness_A": 15.4, "surface_cell": {"a": 5.45, "b": 7.71, "gamma": 90.0}}}, "values": {"surface_energy_J_per_m2": 0.64, "work_function_eV": 1.84, "tensile_surface_stress_averaged_over_directions_N_per_m": 0.7, "outer_atoms_move_out_from_slab_middle_A": {"Ba": -0.39}}, "ground_state": {"method": "r²SCAN+rVV10", "program": "dft", "energy_above_hull_meV_per_atom": 0, "magnetic_order": "none"}, "notes_on_the_results": {"notes": ["Those differ slightly, which adds to the error of any difference between the runs, and can by itself fail a check.", "The remaining notes are on the crystal's structure and ground state.", "The ground state's bands, in r²SCAN+rVV10, touch or overlap only slightly, and that functional can close a real gap."]}, "run_times": {"this_property": ["The learned potential PET-OMat, first guess at the structure, which DFT may not use (5 atoms): 8 s on 4 vCPUs (Intel Xeon).", "The learned potential PET-OMat, screening and relaxations of candidate slabs, 3 runs (at most 112 atoms): from 38 s (1 face) to 3.7 min (7 faces) on 16 vCPUs, summing to 5.1 min.", "r²SCAN+rVV10 relaxation in a fixed cell, 4 runs (cell with vacuum): from 12 s (15 atoms, 49 k-points, 4 steps) to 2.2 min (50 atoms, 15 k-points, 5 steps) on 16 vCPUs, summing to 4.9 min.", "r²SCAN+rVV10 relaxation in a fixed cell (20 atoms, 35 k-points, cell with vacuum, 5 steps): 64 s on 4 vCPUs (Intel Xeon 6975P-C).", "r²SCAN+rVV10 single point, 4 runs: from 15 s (5 atoms, 1,200 k-points) to 56 s (5 atoms, 1,344 k-points) on 4 vCPUs (Intel Xeon), summing to 2.6 min.", "r²SCAN+rVV10 single point, 5 runs: from 38 s (10 atoms, 600 k-points) to 1.9 min (50 atoms, 40 k-points, cell with vacuum) on 16 vCPUs (Intel Xeon), summing to 5.6 min.", "r²SCAN+rVV10 single point (30 atoms, 50 k-points, cell with vacuum): 4.0 min on 16 vCPUs (Intel Xeon).", "Together these used 5.5 vCPU-hours.", "These runs were for 5 cuts of its faces together."]}}